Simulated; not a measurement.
{"material": "amorphous Al₅₃Si₃₉B₈ oxynitride with 34% N", "nominal_atomic_percent": {"Al": 21.64, "B": 3.27, "N": 20.12, "O": 39.05, "Si": 15.93}, "how_its_cells_were_made": "The learned potential PET-MAD-S 1.6 cooled 6 melts of about 98 atoms (starting temperature 3700 to 4400 K) at 100 to 120 K/ps, with its pressure corrected to DFT's, to 45% of their starting temperature, and then to 300 K in a few ps. VASP, in r²SCAN+rVV10 without spin, then relaxed each glass's atoms and volume at 0 K. Springs kept the hot anions from pairing. So fast a quench leaves more disorder than a real glass has, and the composition may really crystallise or unmix.", "caution": "Some of these results are doubtful; see the notes after them.", "cells": 6, "density": {"method": "The volume that VASP's r²SCAN+rVV10 gave after the learned potential's quench.", "known_error": "It was 4% from the measured density (root mean square) in 45 oxide glasses and dense films.", "g_per_cm3": 2.87}, "thermal_conductivity": {"method": "Calculated by the harmonic theory of Allen and Feldman, in r²SCAN+rVV10 without spin, by our plane-wave PAW DFT code. That relaxed each cell's atoms again at its volume, to 0.003 eV/Å, and found its force constants by perturbation theory, at 500 eV and Γ. They were interpolated to 4×4×4 wavevectors, with the long-ranged forces of the Born charges. A mode's diffusivity sums its couplings to the others by the heat flux, and we gave that sum's delta function a Gaussian's standard deviation of 1.6 to 1.7 meV, which is four spacings of the lower half of the modes. The modes have Bose–Einstein statistics, and the structure is frozen at every temperature. Anharmonicity, the long free paths of sound waves, any electrons' heat and a film's interfaces are left out.", "known_error": "It usually reads low, and it failed its check on films. For about 55 bulk oxide glasses at room temperature, it gave a median 0.8 of the measured value, and 0.65 to 1.1 for eight in ten. About a quarter of those were measured as diffusivities, which we multiplied by our own heat capacities. For 19 oxide and nitride films the median was 0.8 too, but that range was 0.5 to 1.6, and it predicted the changes between one laboratory's films no better than assuming none. In–Zn and In–Ga–Zn oxides read 0.45 to 0.75, and no oxide of Hf or Zr could be checked. Other temperatures are nearly unchecked, and the cold values can be much lower still, as Si₃N₄'s was at 100 K.", "numerical_tests": "In tests on three to fourteen oxide cells each, other k-points, a higher cutoff or HSE06 moved the value at 300 K by under 2%. Twice the atoms moved Al₂O₃'s by 2%, and SiO₂'s by −1 ± 8%. VASP's force constants, with our own sum, agreed within 3% in two cells.", "cautions": ["Some of these results are doubtful; see the notes after them."], "at_300_k_w_per_m_k": 1.22, "its_standard_error_over_the_cells": 0.03, "by_cell_at_300_k_w_per_m_k": {"1": 1.16, "2": 1.23, "3": 1.15, "4": 1.33, "5": 1.24, "6": 1.19}, "thermal_diffusivity_at_300_k_mm2_per_s": 0.56, "by_temperature_w_per_m_k": {"100 K": 0.485, "150 K": 0.754, "200 K": 0.957, "250 K": 1.11, "300 K": 1.22, "400 K": 1.36, "500 K": 1.45, "600 K": 1.5}, "notes_on_the_results": {"cautions": ["In cells 2, 4 and 5, halving or doubling the Gaussian changes the value at 100 K by 10 to 11%."]}}, "minimum_thermal_conductivity": {"method": "Cahill and Pohl's formula, for comparison, with the speeds of sound from Voigt's averages of VASP's r²SCAN+rVV10 elastic constants. For those a learned potential proposed how the ions follow a strain.", "known_error": "For about 75 oxides and nitrides, the value at 300 K was a median 1.0 times the measured one, and 0.7 to 1.6 for eight in ten. Such cells' Young's moduli average about a fifth under the measured ones, so the speeds are probably a tenth low.", "longitudinal_and_transverse_speeds_km_per_s": [8.22, 4.75], "at_300_k_w_per_m_k": 1.4, "at_high_temperature_w_per_m_k": 2.0}, "thermodynamics": {"method": "Our harmonic sums over the same r²SCAN+rVV10 modes of our DFT code, at constant volume.", "known_error": "They weren't checked against measurements. They leave out anharmonicity, expansion, the glass transition and the configurational entropy.", "heat_capacity_j_per_g_k": {"100 K": 0.216, "150 K": 0.381, "200 K": 0.529, "250 K": 0.653, "300 K": 0.756, "400 K": 0.907, "500 K": 1.0, "600 K": 1.07}, "vibrational_entropy_at_300_k_j_per_k_and_mole_of_atoms": 12.2, "zero_point_energy_mev_per_atom": 102.0}, "vibrations": {"method": "Our sums over the same harmonic r²SCAN+rVV10 modes and Allen–Feldman diffusivities of our DFT code, with the cells pooled. A participation ratio is 1 where all atoms share a mode's energy equally.", "known_error": "They weren't checked against measurements. In four cells of various glasses, VASP's wavenumbers agreed within about 5 cm⁻¹ (root mean square). So small a cell describes the lowest band poorly, and overstates a localised mode's participation ratio.", "columns": ["per cent of the modes", "their mean diffusivity in mm²/s", "per cent of the conductivity at 300 K", "their mean participation ratio at Γ", "per cent of the infrared intensity at Γ, by the Born charges of every cell"], "by_wavenumber_per_cm": {"0 to 100": [2.1, 1.414, 8.8, 0.32, 0.2], "100 to 200": [10.0, 0.802, 22.8, 0.46, 0.9], "200 to 300": [13.4, 0.66, 23.4, 0.46, 2.9], "300 to 400": [13.5, 0.573, 18.4, 0.47, 5.5], "400 to 500": [11.4, 0.462, 10.9, 0.46, 8.2], "500 to 600": [9.7, 0.4, 6.7, 0.41, 9.0], "600 to 700": [9.6, 0.326, 4.4, 0.36, 11.9], "700 to 800": [7.6, 0.216, 1.9, 0.26, 12.4], "800 to 900": [7.0, 0.211, 1.3, 0.18, 14.6], "900 to 1000": [5.8, 0.186, 0.7, 0.14, 11.2], "1000 to 1100": [4.5, 0.177, 0.4, 0.11, 10.1], "1100 to 1200": [3.5, 0.164, 0.2, 0.08, 7.1], "1200 to 1300": [1.0, 0.106, 0.0, 0.05, 2.6], "1300 to 1400": [0.4, 0.074, 0.0, 0.03, 1.6], "1400 to 1500": [0.3, 0.063, 0.0, 0.02, 1.3], "1500 to 1600": [0.1, 0.043, 0.0, 0.02, 0.2], "1800 to 1900": [0.1, 0.033, 0.0, 0.02, 0.3]}}, "dielectric_response": {"method": "Perturbation theory in r²SCAN+rVV10 by our DFT code, on a shifted 2×2×2 mesh, with the ions' part from the harmonic modes at Γ. One soft mode can dominate that part in a cell, so these are medians over every cell.", "known_error": "These weren't themselves checked against measurements. In 356 oxide cells both constants were a median 2% above those of a method in VASP, whose static constant erred by about 25% against measured oxides. That one was 1.6 to 1.8 times too high for five of nine films with much La or Zr, and only 0.4 to 0.6 of the four highest measured constants, those of Nb₂O₅, SrTa₂O₆, LaLuO₃ and a bismuth borate.", "electronic_dielectric_constant": 3.07, "static_dielectric_constant": 7.68, "mean_born_charges_e": {"Al": 2.76, "B": 2.04, "N": -2.16, "O": -1.88, "Si": 3.17}}, "notes_on_the_results": {"caution": ["In these cells, as last relaxed in r²SCAN+rVV10 by our DFT code, boron has only two neighbours within 2 Å at 1 of 19 sites. The learned potential's fast quench often leaves such atoms, which a real glass needn't have. In r²SCAN+rVV10, cells with them typically have a harmonic mode at 1,800 to 2,100 cm⁻¹, which cells without them lack."]}, "run_times": ["r²SCAN+rVV10 relaxation, perturbation theory with a field and Allen–Feldman sums in our DFT code, 6 runs (98 to 100 atoms): 308 to 390 s each on 16 vCPUs (AMD EPYC)."]}